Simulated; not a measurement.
{"formula": "Sr4CaAu2O8", "space_group": "I4/mmm", "property": "band gap under pressure", "method": {"name": "r²SCAN, from cells of slightly less and more volume with the shape and atoms relaxed, at 0 K", "program": "dft", "known_error": "In our tests of r²SCAN on nine mostly stiff crystals without moments, the gap's dE/d ln V was on average 1.0 eV from the measured one and its dE/dP 7 meV per GPa, though a soft crystal's error per GPa can be many times that."}, "notes": ["The slopes leave out spin–orbit coupling, which can change them.", "The remaining notes are on the crystal's structure and ground state.", "In our tests on compounds of Rh, Ir, Pd, Pt or Au with oxygen or a halogen, the gap in r²SCAN was typically 30 to 50% narrower than HSE06's, which may itself be too wide."], "caution": "Some of these results are doubtful; see the notes after them.", "structure": {"cell": {"a": 8.222, "c": 6.491}, "sites": [["Sr", "8h", 0.2765, 0.2765, 0], ["Ca", "2a", 0, 0, 0], ["Au", "4d", 0, 0.5, 0.25], ["O", "16n", 0, 0.2533, 0.2351]], "relaxed_in": "r²SCAN", "starting_structure": "a calculated one, made by putting other elements into a structure from the Materials Project or the Crystallography Open Database and relaxing it with the learned potential PET-OMat"}, "values": {"gap_slope_with_pressure_meV_per_GPa": 3.8, "gap_slope_with_log_volume_eV": -0.39, "least_direct_gap_slope_with_log_volume_eV": -0.39, "hydrostatic_bulk_modulus_GPa": 102}, "ground_state": {"method": "r²SCAN", "program": "dft", "energy_above_hull_meV_per_atom": 42, "band_gap_eV": 1.59, "band_gap_with_spin_orbit_eV": 1.59, "magnetic_order": "none"}, "notes_on_the_results": {"notes": ["With 2% less and more volume (steps of 0.02 in ln V), and the shape and atoms relaxed, the pressure changes by +2.14 and −1.95 GPa, which is a bulk modulus of 102 GPa. Each 1% of volume changes a by 0.31% and c by 0.39%.", "The r²SCAN gap changes by +7 meV when squeezed and by −9 meV when stretched, so dE/d ln V is −0.39 eV and dE/dP is 3.8 meV per GPa.", "The gap stays direct, so the least direct gap has nearly the same slope.", "A slope of under 1 eV in the volume is within the method's error, so even its sign is unsure."]}, "run_times": {"this_property": ["r²SCAN relaxation in a fixed cell, 5 runs (15 atoms, 192 k-points): from 7 s (1 step) to 14 s (4 steps) on 16 vCPUs (AMD EPYC), summing to 55 s.", "r²SCAN single point with band energies, 3 runs (15 atoms, 45 k-points, bands at 25 k-points): 10 to 11 s each on 4 vCPUs (AMD EPYC), summing to 32 s.", "Together these used 17 vCPU-minutes."]}}